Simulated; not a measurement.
{"formula": "CuMgP2O7", "space_group": "C2", "property": "effective masses", "method": {"name": "r²SCAN without spin–orbit coupling or phonons, as the bare bands' conductivity masses, averaged over each edge's carriers at 300 K", "program": "The DFT code and BoltzTraP2 26.3.1"}, "notes": ["A carrier's mass is the harmonic mean over directions.", "The distance to the next band is the least at one k-point, among the states within 0.1 eV of the edge.", "The moments are held in their order, which a real crystal may have lost at 300 K. Another order, even of nearly the same energy, can halve or double a heavy mass.", "Values are capped at 50 mₑ. A heavier mass is only rough, and the interpolation's noise can make it far too light.", "The remaining notes are on the crystal's structure and ground state.", "r²SCAN can choose the wrong magnetic order, or give one to a crystal that really has none."], "caution": "Some of these results are doubtful; see the notes after them.", "values": {"electron_mass_mₑ": 20, "electron_masses_by_direction_mₑ": {"along b": 15, "at 17° from [101]": 16, "at 5° from [10−1]": "over 50"}, "electron_density_of_states_mass_mₑ": 18, "effective_density_of_conduction_states_at_300_K_per_cm3": 1.9e+21, "distance_to_the_next_conduction_band_of_its_spin_eV": 4.17, "hole_mass_mₑ": 14, "hole_masses_by_direction_mₑ": {"at 2° from a": 10, "along b": 12, "at 2° from the normal to the ab plane": 44}, "hole_density_of_states_mass_mₑ": 12, "effective_density_of_valence_states_at_300_K_per_cm3": 1e+21, "distance_to_the_next_valence_band_of_its_spin_eV": 0.25}, "structure": {"cell": {"a": 6.599, "b": 8.191, "c": 4.541, "beta": 106.4}, "sites": [["Cu", "2a", 0, 0, 0], ["Mg", "2a", 0, 0.3759, 0], ["P", "4c", 0.2085, 0.6982, 0.408], ["O", "2b", 0, 0.7394, 0.5], ["O", "4c", 0.1199, 0.1884, 0.2835], ["O", "4c", 0.1928, 0.5407, 0.2369], ["O", "4c", 0.2302, 0.8468, 0.212]], "relaxed_in": "r²SCAN", "starting_structure": "a calculated one from the Open Quantum Materials Database"}, "ground_state": {"method": "r²SCAN", "program": "dft", "energy_above_hull_meV_per_atom": 22, "magnetic_order": "antiferromagnetic"}, "notes_on_the_results": {"notes": ["Electrons: 14.6 mₑ along b, 16.3 at 17° from [101] and 58 at 5° from [10−1], with a harmonic mean of 20.4. Their density-of-states mass, with all bands and valleys, is 18.2 mₑ. At the edge's own wavevector, the next band of its spin lies 5.91 eV higher. Among the states within 0.1 eV of the edge, that vertical distance falls to about 4.17 eV.", "HSE06 puts a band edge in another valley, so the masses may differ from these.", "The gap of these bands, 1.43 eV, is well under HSE06's, 3.94, but HSE06 can overstate the gaps of such compounds, so either may be the nearer.", "The magnetic cell is twice as large as the crystal's primitive cell. That folds the bands, so the next band can be the same one, brought from another wavevector.", "The remaining notes are on the crystal's structure and ground state.", "The crystal lies 22 meV per atom above another structure of this formula, one from the Materials Project in space group P-1.", "Without a U, the gap in r²SCAN of a compound with moments on an open d shell can be several times too narrow."], "on_the_method": {"known_error": "We have no test on magnets or on bands as narrow as its electrons' and holes', whose masses depend strongly on the functional, and whose real carriers often hop as small polarons."}}, "run_times": {"this_property": ["r²SCAN single point with band energies, 5 runs (22 atoms, 180 k-points, spin-polarised): from 17 s (bands at 2 k-points) to 93 s (bands at 320 k-points) on 16 vCPUs (AMD EPYC), summing to 4.4 min.", "BoltzTraP2, band interpolation and Boltzmann transport (22 atoms, 8 bands, 138 irreducible k-points): 6 s on 4 vCPUs (AMD EPYC).", "Together these used 71 vCPU-minutes."]}}